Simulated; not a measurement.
{"formula": "Ti2PTe2", "space_group": "R-3m", "property": "one free layer's structure and bands, and the energy to peel it off the crystal", "method": {"name": "r²SCAN+rVV10", "program": "dft", "known_error": "In our tests its exfoliation energies lay within the wide scatter of measurements for three crystals and 35% under the one measurement for a fourth, and of gapless layers only graphene has been compared, whose work function it put 0.3 eV too low."}, "notes": ["The layer's values leave out spin–orbit coupling.", "The shortest contact between the crystal's layers is Te–Te.", "The layer was relaxed with about 14 Å of vacuum between its images, keeping its symmetry, and wasn't tested for distortions or unstable vibrations. Its cell is converged to about 0.3% by its stress, with any steps made between relaxations in fixed cells.", "The space group and the ground state are the bulk crystal's, as are the sizes of the errors in the later notes, though their warnings about the method hold for the layer too."], "structure": {"free_layer": {"layer_group_in_its_standard_setting": "p-3m1", "cell": {"a": 3.631, "b": 3.631, "gamma": 120.0}, "columns": ["element", "x", "y", "height_Å"], "atoms": [["Ti", 0.6667, 0.3333, -1.322], ["Ti", 0.3333, 0.6667, 1.322], ["P", 0.0, 0.0, 0.0], ["Te", 0.3333, 0.6667, -3.136], ["Te", 0.6667, 0.3333, 3.136]], "relaxed_in": "r²SCAN+rVV10"}, "bulk_crystal": {"cell": {"a": 3.637, "c": 28.968}, "sites": [["Ti", "6c", 0, 0, 0.379], ["P", "3a", 0, 0, 0], ["Te", "6c", 0, 0, 0.2253]], "relaxed_in": "r²SCAN+rVV10", "starting_structure": "a calculated one from the Materials Project"}}, "values": {"exfoliation_energy_meV_per_Å2": 23.0, "exfoliation_energy_meV_per_atom": 53, "layer_band_gap_eV": 0.0, "layer_states_at_fermi_level_per_eV_per_atom": 0.39, "layer_work_function_eV": 5.07, "layer_magnetic_order": "none", "layer_thickness_between_outermost_nuclei_Å": 6.27, "layer_strain_when_freed_percent": -0.2, "layer_spacing_in_the_crystal_Å": 9.66, "shortest_contact_between_layers_Å": 3.99}, "ground_state": {"method": "r²SCAN+rVV10", "program": "dft", "energy_above_hull_meV_per_atom": 0, "magnetic_order": "none"}, "run_times": {"this_property": ["r²SCAN+rVV10 single point, 8 runs (5 atoms): from 8 s (225 k-points, cell with vacuum) to 28 s (1,575 k-points) on 4 vCPUs (AMD EPYC), summing to 2.2 min.", "r²SCAN+rVV10 single point (5 atoms, 1,575 k-points): 18 s on 16 vCPUs (AMD EPYC).", "r²SCAN+rVV10 relaxation in a fixed cell, 3 runs (5 atoms, 225 k-points, cell with vacuum, 4 steps): 6 to 7 s each on 16 vCPUs (AMD EPYC), summing to 20 s.", "r²SCAN+rVV10 single point with band energies (5 atoms, 225 k-points, bands at 115 k-points, cell with vacuum): 8 s on 16 vCPUs (AMD EPYC).", "Together these used 21 vCPU-minutes."]}}